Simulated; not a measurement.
{"formula": "C28H20Cl8N4O10", "space_group": "P-1", "property": "relaxed structure and formation energy", "method": {"name": "r²SCAN+rVV10", "program": "dft", "known_error": "On molecular and organic crystals with hydrogen in our tests, none with a Hubbard U, it put 14 formation energies 0.1 eV per atom below their measured enthalpies, and made volumes 5% too small, on average. Its competing phases and elements may have used any of our builds. Put on one zero, their energies agreed within 0.13 meV per atom in nine of ten, but about one magnetic run in fifty ended in another state."}, "notes": ["The hull is built from a list of measured and predicted phases of these elements, in the same method. Most of those were relaxed by a learned potential and then loosely by DFT, which in a few left the potential's cell as it was.", "The formation energy leaves out zero-point energy, which matters with so much hydrogen.", "The cohesive energy is relative to free atoms, and not to free molecules.", "An organic compound can lie far above the hull and still keep, since its bonds change only over high barriers.", "The groups are judged by their atoms' distances, and leave out bonds to metals.", "A label such as C1 counts that element's sites, in the structure's order.", "The formation energy is relative to graphite, H₂ molecules, O₂ molecules, N₂ molecules and Cl₂ molecules.", "Our list of phases has no other structure of this formula, so none was compared."], "caution": "Some of these results are doubtful; see the notes after them.", "values": {"formation_energy_eV_per_atom": -0.153, "energy_above_hull_meV_per_atom": 459, "cohesive_energy_eV_per_atom": 4.73, "band_gap_eV": 1.8, "gap_is_direct": false, "least_direct_gap_eV": 1.82, "density_g_per_cm3": 1.75, "volume_Å3_per_atom": 11.57, "magnetic_order": "none", "covalent_groups_of_non_metals_per_formula_unit": {"C6H3Cl2NO2": 4, "C4H8O2": 1}, "dimensions_of_bonding": 0, "is_polar": false, "nearest_neighbours_Å": {"C–H": 1.08, "O–N": 1.22, "C–C": 1.38, "C–O": 1.43, "C–Cl": 1.71}, "neighbours": {"C1, C2, C11 and C14": "2 C at 1.39 to 1.40 Å (120° apart) and 1 Cl at 1.71 to 1.72 Å", "C3, C4, C8, C9, C10 and C13": "1 H at 1.08 to 1.09 Å and 2 C at 1.38 to 1.39 Å (C–C–C 118 to 120°)", "C5 and C6": "2 H at 1.09 to 1.10 Å (109° apart), 1 O at 1.43 Å and 1 C at 1.51 Å (O–C–C 110 to 111°)", "C7 and C12": "2 C at 1.39 Å and 1 N at 1.45 to 1.46 Å", "H1, H2, H3, H4, H5, H6, H7, H8, H9 and H10": "1 C at 1.08 to 1.10 Å", "O1": "2 C at 1.43 Å (110° apart)", "O2, O3, O4 and O5": "1 N at 1.22 to 1.23 Å", "N1 and N2": "2 O at 1.22 to 1.23 Å (124° apart) and 1 C at 1.45 to 1.46 Å", "Cl1, Cl2, Cl3 and Cl4": "1 C at 1.71 to 1.72 Å"}, "lowest_mixture_of_other_formulas": [{"formula": "C", "share_of_atoms": 0.329}, {"formula": "NH4(HCl)3Cl", "space_group": "R3c", "share_of_atoms": 0.229, "formation_energy_eV_per_atom": -0.674, "structure_is_by_analogy": true}, {"formula": "NH4Cl", "space_group": "P-43m", "share_of_atoms": 0.229, "formation_energy_eV_per_atom": -0.706, "structure_is_from": "the Materials Project"}, {"formula": "CO2", "space_group": "Pa-3", "share_of_atoms": 0.214, "formation_energy_eV_per_atom": -1.384, "structure_is_from": "the Materials Project"}], "energy_above_that_mixture_meV_per_atom": 459}, "structure": {"cell": {"a": 7.14, "b": 9.605, "c": 13.744, "alpha": 69.58, "beta": 86.39, "gamma": 66.98}, "sites": [["C", "2i", 0.0179, 0.0449, 0.2003], ["C", "2i", 0.009, 0.7973, 0.8632], ["C", "2i", 0.0481, 0.9852, 0.7003], ["C", "2i", 0.1009, 0.6697, 0.8268], ["C", "2i", 0.1437, 0.3753, 0.4732], ["C", "2i", 0.1451, 0.5427, 0.438], ["C", "2i", 0.1418, 0.8546, 0.6674], ["C", "2i", 0.1688, 0.6974, 0.7282], ["C", "2i", 0.399, 0.1204, 0.3005], ["C", "2i", 0.409, 0.991, 0.8568], ["C", "2i", 0.419, 0.2287, 0.2061], ["C", "2i", 0.4323, 0.0955, 0.7621], ["C", "2i", 0.4707, 0.9573, 0.3167], ["C", "2i", 0.4866, 0.827, 0.8733], ["H", "2i", 0.0333, 0.1058, 0.6509], ["H", "2i", 0.054, 0.3671, 0.4146], ["H", "2i", 0.1203, 0.5486, 0.8766], ["H", "2i", 0.2024, 0.5733, 0.3612], ["H", "2i", 0.2417, 0.5492, 0.4939], ["H", "2i", 0.2442, 0.5988, 0.6998], ["H", "2i", 0.2992, 0.2842, 0.4841], ["H", "2i", 0.3226, 0.1648, 0.3606], ["H", "2i", 0.3344, 0.0358, 0.9171], ["H", "2i", 0.4489, 0.8733, 0.3883], ["O", "2i", 0.0581, 0.3394, 0.5708], ["O", "2i", 0.196, 0.0226, 0.5116], ["O", "2i", 0.2335, 0.3181, 0.8044], ["O", "2i", 0.3186, 0.7655, 0.5401], ["O", "2i", 0.4229, 0.3512, 0.6758], ["N", "2i", 0.2234, 0.8829, 0.5659], ["N", "2i", 0.3573, 0.2672, 0.7461], ["Cl", "2i", 0.0677, 0.2434, 0.0129], ["Cl", "2i", 0.1271, 0.8876, 0.1546], ["Cl", "2i", 0.32, 0.431, 0.1883], ["Cl", "2i", 0.4694, 0.6945, 0.9921]], "relaxed_in": "r²SCAN+rVV10", "before_relaxation": {"source": "a measured one from the Crystallography Open Database", "space_group": "P-1", "cell": {"a": 7.385, "b": 9.736, "c": 13.722, "alpha": 69.35, "beta": 87.21, "gamma": 67.95}, "sites": [["C", "2i", 0.0085, 0.0494, 0.2], ["C", "2i", 0.0168, 0.7947, 0.8633], ["C", "2i", 0.0585, 0.9814, 0.7012], ["C", "2i", 0.1094, 0.6701, 0.8282], ["C", "2i", 0.1341, 0.3811, 0.4701], ["C", "2i", 0.1339, 0.5461, 0.4349], ["C", "2i", 0.1514, 0.8537, 0.6699], ["C", "2i", 0.1786, 0.6984, 0.7305], ["C", "2i", 0.398, 0.1119, 0.294], ["C", "2i", 0.4054, 0.9949, 0.8605], ["C", "2i", 0.419, 0.2191, 0.1997], ["C", "2i", 0.4301, 0.0988, 0.766], ["C", "2i", 0.4717, 0.9516, 0.3112], ["C", "2i", 0.4843, 0.8337, 0.8774], ["H", "2i", 0.045, 0.085, 0.6571], ["H", "2i", 0.051, 0.377, 0.4156], ["H", "2i", 0.123, 0.566, 0.8731], ["H", "2i", 0.176, 0.576, 0.3647], ["H", "2i", 0.218, 0.551, 0.4834], ["H", "2i", 0.242, 0.617, 0.7075], ["H", "2i", 0.265, 0.304, 0.4786], ["H", "2i", 0.329, 0.149, 0.3452], ["H", "2i", 0.337, 0.033, 0.9137], ["H", "2i", 0.458, 0.876, 0.3727], ["O", "2i", 0.0604, 0.3405, 0.5702], ["O", "2i", 0.1972, 0.022, 0.511], ["O", "2i", 0.2274, 0.3176, 0.8042], ["O", "2i", 0.3264, 0.7692, 0.543], ["O", "2i", 0.4193, 0.3533, 0.681], ["N", "2i", 0.2301, 0.8835, 0.5673], ["N", "2i", 0.3531, 0.2688, 0.7495], ["Cl", "2i", 0.0644, 0.2459, 0.0137], ["Cl", "2i", 0.1205, 0.8946, 0.1563], ["Cl", "2i", 0.3181, 0.4196, 0.1801], ["Cl", "2i", 0.4637, 0.7012, 0.9962]]}}, "measured": ["Measured at 123 K: a = 7.385 Å, b = 9.736 Å, c = 13.722 Å, α = 69.35°, β = 87.21° and γ = 67.95° (Acta Crystallographica E, 2005; COD 2207356). The relaxed volume is 4.9% smaller. In the measured cell, the relaxed fractional coordinates put every atom but H within 0.19 Å of its measured place, and every H within 0.30 Å. A measured place of H is often rough, above all where it was found with X-rays, which hardly see H and put it too near the atom that it is bonded to."], "notes_on_the_results": {"notes": ["DFT reaches this structure both by itself and after a learned potential has taken the relaxation's first steps. No distortion of lower symmetry was looked for, except any that an order of spins or orbitals brings, so the crystal may be unstable against one.", "The strongest bonds, judged by their lengths, form separate C₆H₃O₂NCl₂ and C₄H₈O₂ groups, and the shortest contact between those is H–O at 2.20 Å. Between atoms other than H it is O–N at 2.92 Å.", "No moments survive from a start with parallel spins.", "The band gap is indirect, from the zone-boundary point k = (0.5, 0, −0.5) to the zone-boundary point k = (0, 0.5, 0.5). The least direct gap lies at the zone-boundary point k = (0.5, 0, 0). Here k is in the reciprocal axes of the conventional cell.", "In our tests on crystals of molecules, so narrow a gap in r²SCAN+rVV10 was typically 25 to 40% narrower than HSE06's, which may itself be too narrow."]}, "run_times": {"relaxation_and_ground_state": ["The learned potential PET-MAD, first guess at the structure, which DFT may not use (70 atoms): 58 s on 4 vCPUs (AMD EPYC).", "r²SCAN+rVV10 single point, 2 runs (70 atoms, 12 k-points, spin-polarised): 37 to 41 s each on 16 vCPUs (Intel Xeon).", "r²SCAN+rVV10 relaxation, 4 runs (70 atoms): from 18 s (18 k-points, 2 steps) to 76 s (12 k-points, 16 steps) on 16 vCPUs, summing to 3.1 min.", "r²SCAN+rVV10 single point with band energies, 2 runs (70 atoms, 18 k-points): 42 s (bands at 53 k-points) and 52 s (bands at 66 k-points) on 16 vCPUs (Intel Xeon).", "Together these used 99 vCPU-minutes."]}}